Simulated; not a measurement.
{"formula": "SiSe2", "space_group": "P2_1/c", "property": "point defect", "of": {"defect": "P on Si's site", "site": ["Si", "4e", 0.3649, 0.1951, 0.3578]}, "method": {"name": "r²SCAN+rVV10 supercell at one k-point, searched from several starting structures in PBEsol, corrected for its size, and set against HSE06's band edges", "program": "VASP 6.6.1, with our DFT code for the band edges and the permittivity, and pydefect 0.10.1 for the correction", "known_error": "Twenty donors' levels were 0.15 eV from measured ones on average, but the seven deeper than 0.1 eV were 0.4 off and the worst 1.4; formation energies were 0.5 eV off for Schottky and Frenkel pairs, nearly all in halides, and a like calculation of neutral oxygen vacancies was 0.8 eV off."}, "notes": ["The remaining notes are on the crystal's structure and ground state.", "The gap in r²SCAN+rVV10 is typically 20 to 30% too narrow, by our tests."], "caution": "Some of these results are doubtful; see the notes after them.", "structure": {"cell": {"a": 6.302, "b": 16.984, "c": 6.173, "beta": 100.23}, "sites": [["Si", "4e", 0.1231, 0.0644, 0.1221], ["Si", "4e", 0.3649, 0.1951, 0.3578], ["Se", "4e", 0.0084, 0.0488, 0.7524], ["Se", "4e", -0.0024, 0.6809, 0.2584], ["Se", "4e", 0.4929, 0.1918, 0.7288], ["Se", "4e", 0.4856, 0.0778, 0.2434]], "relaxed_in": "r²SCAN+rVV10", "starting_structure": "a calculated one from the Materials Cloud three-dimensional crystals database, as copied in the data set Massive Atomic Diversity"}, "values": {"host_band_gap_eV": 3.24, "stable_charges": [1, 0, -1], "transition_levels": [{"charges": "+1/0", "above_valence_band_eV": 1.61, "below_conduction_band_eV": 1.63}, {"charges": "0/-1", "above_valence_band_eV": 1.92, "below_conduction_band_eV": 1.33}], "formation_energy_with_fermi_level_at_valence_band_top_eV": {"+1": -0.78, "0": 0.84, "-1": 2.75}, "formation_energy_with_fermi_level_in_mid_gap_eV": 0.84, "growth_for_these_energies": {"favours_the_defect": "most", "chemical_potentials_from_elements_at_0_K_eV": {"P": -0.16, "Si": -1.49}, "in_equilibrium_with": ["solid P₂Se₇ (structure by analogy)", "solid P₂Se₃ (structure by analogy)"]}, "unpaired_electrons": {"+1": 0, "0": 1, "-1": 0}, "capture_of_a_carrier": {"charge_before": 1, "captures": "electron", "zero_phonon_line_eV": 1.63, "relaxation_energy_eV": 0.55, "mean_phonon_energy_meV": 26, "huang_rhys_factor": 20.9, "classical_barrier_to_nonradiative_capture_eV": 0.53, "emission_peak_if_radiative_eV": 1.08, "emission_width_at_300_K_eV": 0.41}}, "ground_state": {"method": "r²SCAN+rVV10", "program": "our DFT code", "energy_above_hull_meV_per_atom": 0, "magnetic_order": "none"}, "notes_on_the_results": {"notes": ["Charges from +1 to −1 were calculated, in a supercell of 72 atoms whose images lie 9.6 Å apart. There, at one mean-value k-point, away from Γ, VASP relaxed ten defect structures with PBEsol, and then, with r²SCAN+rVV10, the best at each charge that the defect held. A relaxation stops, often at its first step in the second functional, once it is predicted to gain under 4 meV more in the first or 8 meV in the second, and that gain is counted. One that runs out of steps may have up to 50 meV left. The size correction (after Kumagai and Oba) uses a static permittivity of 5.0 to 7.2 by axis. Of two sites it is on the one that is lowest at a charge of +1, by 0.01 eV in PBEsol. Its other charges were started only there, and on another site its levels may differ.", "Aligned by the mean electrostatic potential, HSE06's valence-band top lies 0.34 eV below r²SCAN+rVV10's, and its conduction-band bottom 0.26 eV above r²SCAN+rVV10's, whose gap is 2.64 eV with the supercell's settings. Unless it is said below, a deep level stays put while those edges move, so its depth changes by that edge's shift.", "At a charge of +1, it has 4 Se at 2.24 Å, where Si had 4 Se at 2.29 Å. At a charge of 0, with one unpaired electron and 82% of the atoms' spin on two Se and one P, it has 4 Se at 2.26 to 2.45 Å, where Si had 4 Se at 2.29 Å, and lies 0.4 Å off the site. At a charge of −1, it has 4 Se at 2.30 to 2.62 Å, where Si had 4 Se at 2.29 Å, and lies 0.6 Å off the site.", "At a charge of +1 the defect can capture an electron from the conduction-band bottom, which frees 1.63 eV. The atoms then move, by 7.7 amu^½ Å in mass-weighted distance, and give 0.55 eV to phonons, so the emission peaks at 1.08 eV. Of that relaxation, 0.04 eV is the correction for the cell's size, mostly for the ions' polarisation beyond it. The motion and its forces are only those within the cell. By the forces that set off that motion, the phonons' mean energy is 26 meV, and so the Huang–Rhys factor is 21. That makes the band 0.28 eV wide at half its height in the cold, and 0.41 eV at 300 K. The two states' parabolas cross 0.53 eV up, which is the classical barrier to capture without light. Any error in HSE06's gap passes into these energies. Stiff modes rule the phonons' mean energy, so the Huang–Rhys factor is a lower bound. In our tests in GaN, this method's emission peaks were 0.15 to 0.9 eV too low.", "With the Fermi level less than 0.78 eV above the valence-band top, or less than 0.49 eV below the conduction-band bottom, its energy is below zero, so it would form until it had pushed the Fermi level back.", "Only the nearest neighbours are listed, so longer bonds may be left out. HSE06 often makes so wide a gap too narrow, by a few tenths of an eV or, in the widest, by over 2 eV, so levels may lie further from one edge or both than is given, and one just inside the true gap may be missed. The edges' error also passes into the formation energies of charged states, and of those with a shallow or localised carrier."]}, "run_times": {"this_property": ["Our DFT code, r²SCAN single point, 2 runs (24 atoms): 21 s (16 k-points) and 58 s (64 k-points) on 4 vCPUs (Intel Xeon 6975P-C).", "Our DFT code, r²SCAN single point with band energies, 4 runs (24 atoms): from 17 s (30 k-points, bands at 4 k-points) to 80 s (16 k-points, bands at 30 k-points) on 4 vCPUs, summing to 3.1 min.", "Our DFT code, HSE06 single point with band energies (24 atoms, 16 k-points, bands at 2 k-points): 3.0 min on 32 vCPUs (AMD EPYC).", "Our DFT code, r²SCAN DFPT Γ-point phonons, permittivity and Born charges with their ground state (24 atoms, 30 k-points, further k-points of its own for the field's response): 8 s on one H100 GPU.", "pydefect, finite-size charge corrections, 10 runs: 2 to 3 s each on 4 vCPUs (AMD EPYC), summing to 23 s.", "Its runs, timed or not, include those on the perfect crystal, and any on an element, but not those behind its hull of competing phases."]}}